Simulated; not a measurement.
{"formula": "Ta2MnRh", "space_group": "P4/mmm", "property": "plasma frequency and Fermi velocity", "method": {"name": "r²SCAN", "program": "The DFT code and BoltzTraP2 26.3.1", "known_error": "In our tests on 28 metals, its plasma frequencies missed the measured ones by 13% in the median and were mostly too high, most of all in the magnets Fe and FeSn, at 1.7 and 2.6 times the measured."}, "notes": ["BoltzTraP2 interpolated the bands from 288 irreducible k-points. The sums over the Fermi surface are at 300 K, without spin–orbit coupling. The plasma frequency is Drude's, unscreened. All electrons are taken to have one mean free path λ, which isn't calculated. Correlations that make electrons heavier are left out.", "These are the figures of the magnetic order that is given, and can change much with that order.", "The remaining notes are on the crystal's structure and ground state.", "r²SCAN can give a metal moments that are too large, or that the real one lacks, and can choose the wrong order."], "values": {"plasma_frequency_eV": 4.87, "rms_fermi_velocity_1e5_m_per_s": 4.77, "resistivity_times_mean_free_path_1e-16_ohm_m2": 10.3, "lowest_plasma_frequency_eV": 4.02, "highest_plasma_frequency_eV": 5.25, "resistivity_times_mean_free_path_along_best_axis_1e-16_ohm_m2": 8.79, "resistivity_times_mean_free_path_along_worst_axis_1e-16_ohm_m2": 15.8, "spin_polarisation_of_current_percent": 51}, "structure": {"cell": {"a": 2.878, "c": 7.613}, "sites": [["Ta", "2g", 0, 0, 0.2518], ["Mn", "1c", 0.5, 0.5, 0], ["Rh", "1d", 0.5, 0.5, 0.5]], "relaxed_in": "r²SCAN", "starting_structure": "a calculated one from the Alexandria database"}, "ground_state": {"method": "r²SCAN", "program": "dft", "energy_above_hull_meV_per_atom": 129, "magnetic_order": "ferromagnetic"}, "notes_on_the_results": {"notes": ["The plasma frequency is 5.25 eV in the ab plane and 4.02 along c, with a root mean square of 4.87.", "The resistivity times λ is 8.79 × 10⁻¹⁶ Ω m² in the ab plane and 15.8 along c, with a harmonic mean of 10.3.", "The mean plasma frequency is 4.24 eV for the majority spin and 2.40 eV for the minority spin, which add in squares. In these sums the two spins have 0.45 and 0.18 states per eV and atom, with root-mean-square velocities of 4.89 and 4.45 × 10⁵ m/s. With one relaxation time, the current's spin polarisation is 51%, in favour of the majority spin."]}, "run_times": {"this_property": ["r²SCAN single point with band energies (4 atoms, 3,072 k-points, bands at 126 k-points, spin-polarised): 19 s on 4 vCPUs (AMD EPYC).", "r²SCAN single point with band energies, 2 runs (4 atoms, 3,072 k-points, spin-polarised): 9 s (bands at 288 k-points) and 11 s (bands at 320 k-points) on 16 vCPUs (AMD EPYC).", "BoltzTraP2, band interpolation and Boltzmann transport, 2 runs (4 atoms, 12 bands): 8 s (126 irreducible k-points) and 11 s (288 irreducible k-points) on 4 vCPUs (AMD EPYC).", "Together these used 7.9 vCPU-minutes."]}}